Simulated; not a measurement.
{"formula": "FeGe(OH)6", "space_group": "P-1", "property": "relaxed structure and ground state", "method": {"name": "vdW-DF3-opt2", "program": "VASP 6.6.1", "in_general": "The crystal is relaxed with density functional theory in VASP, a plane-wave PAW code, using vdW-DF3-opt2, a nonlocal van der Waals functional, with spin. DFT starts from a learned potential's guess (PET-MAD or PET-OMat) where that lies near the starting structure, and from the starting structure too where the guess goes far. A few collinear magnetic orders are tried wherever a moment survives, and the relaxation keeps the starting symmetry unless such an order lowers it. All this is at 0 K, for perfectly ordered crystals, without zero-point energy, spin–orbit coupling or a Hubbard U. VASP gives the energies, forces and stresses, and our own optimiser moves the atoms and the cell, with the stress corrected for the finite cutoff.", "caveats": ["This functional's exchange is a GGA's, which makes a magnetic insulator's gap far too narrow, or closes it. In our test rev-vdW-DF2 gave NiCl₂ 1.0 eV, where HSE06 gave 4.2.", "The real crystal is in P4₂/n, with its H disordered. This is an ordered model of it."]}, "notes": ["This functional's exchange is a GGA's, which makes a magnetic insulator's gap far too narrow, or closes it. In our test rev-vdW-DF2 gave NiCl₂ 1.0 eV, where HSE06 gave 4.2."], "caution": "Some of these results are doubtful; see the notes after them.", "values": {"volume_Å3_per_atom": 7.51, "density_g_per_cm3": 3.64, "formation_energy_eV_per_atom": -1.215, "band_gap_eV": 0.11, "least_direct_gap_eV": 0.11, "magnetic_order": "ferromagnetic", "net_spin_moment_μB_per_formula_unit": 4.0, "largest_atomic_spin_moment_μB": 3.41}, "structure": {"cell": {"a": 7.429, "b": 7.514, "c": 7.536, "alpha": 90.16, "beta": 90.27, "gamma": 90.3}, "sites": [["Fe", "1a", 0, 0, 0], ["Fe", "1e", 0.5, 0.5, 0], ["Fe", "1f", 0.5, 0, 0.5], ["Fe", "1g", 0, 0.5, 0.5], ["Ge", "1b", 0, 0, 0.5], ["Ge", "1c", 0, 0.5, 0], ["Ge", "1d", 0.5, 0, 0], ["Ge", "1h", 0.5, 0.5, 0.5], ["O", "2i", 0.0597, 0.4255, 0.7655], ["O", "2i", 0.075, 0.0758, 0.732], ["O", "2i", 0.0863, 0.7362, 0.9379], ["O", "2i", 0.0886, 0.7646, 0.5538], ["O", "2i", 0.2343, 0.0672, 0.417], ["O", "2i", 0.2375, 0.4333, 0.0775], ["O", "2i", 0.263, 0.0822, 0.062], ["O", "2i", 0.2649, 0.4207, 0.428], ["O", "2i", 0.4113, 0.5553, 0.7345], ["O", "2i", 0.4157, 0.9409, 0.7632], ["O", "2i", 0.4276, 0.7668, 0.0739], ["O", "2i", 0.4366, 0.7354, 0.4286], ["H", "2i", 0.0673, 0.291, 0.7577], ["H", "2i", 0.0967, 0.7396, 0.8062], ["H", "2i", 0.2027, 0.0342, 0.742], ["H", "2i", 0.2146, 0.7607, 0.5083], ["H", "2i", 0.2396, 0.0601, 0.2838], ["H", "2i", 0.2413, 0.4379, 0.2115], ["H", "2i", 0.2592, 0.2169, 0.0585], ["H", "2i", 0.2602, 0.2872, 0.4356], ["H", "2i", 0.2856, 0.5084, 0.7371], ["H", "2i", 0.298, 0.7567, 0.0353], ["H", "2i", 0.403, 0.8088, 0.7593], ["H", "2i", 0.4322, 0.7394, 0.2957]], "relaxed_in": "vdW-DF3-opt2", "starting_structure": "one from the Crystallography Open Database (Ross et al., American Mineralogist, 1988), to which we added H by geometry", "before_relaxation": {"space_group": "P1", "cell": {"a": 7.488, "b": 7.594, "c": 7.594, "alpha": 90, "beta": 90, "gamma": 90}, "sites": [["Fe", "1a", 0, 0, 0], ["Fe", "1a", 0, 0.5, 0.5], ["Fe", "1a", 0.5, 0, 0.5], ["Fe", "1a", 0.5, 0.5, 0], ["Ge", "1a", 0, 0, 0.5], ["Ge", "1a", 0, 0.5, 0], ["Ge", "1a", 0.5, 0, 0], ["Ge", "1a", 0.5, 0.5, 0.5], ["O", "1a", 0.065, 0.073, 0.268], ["O", "1a", 0.065, 0.427, 0.232], ["O", "1a", 0.083, 0.733, 0.057], ["O", "1a", 0.083, 0.767, 0.443], ["O", "1a", 0.233, 0.063, 0.579], ["O", "1a", 0.233, 0.437, 0.921], ["O", "1a", 0.267, 0.079, 0.937], ["O", "1a", 0.267, 0.421, 0.563], ["O", "1a", 0.417, 0.557, 0.267], ["O", "1a", 0.417, 0.943, 0.233], ["O", "1a", 0.435, 0.732, 0.573], ["O", "1a", 0.435, 0.768, 0.927], ["O", "1a", 0.565, 0.232, 0.073], ["O", "1a", 0.565, 0.268, 0.427], ["O", "1a", 0.583, 0.057, 0.767], ["O", "1a", 0.583, 0.443, 0.733], ["O", "1a", 0.733, 0.579, 0.437], ["O", "1a", 0.733, 0.921, 0.063], ["O", "1a", 0.767, 0.563, 0.079], ["O", "1a", 0.767, 0.937, 0.421], ["O", "1a", 0.917, 0.233, 0.557], ["O", "1a", 0.917, 0.267, 0.943], ["O", "1a", 0.935, 0.573, 0.768], ["O", "1a", 0.935, 0.927, 0.732], ["H", "1a", 0.0227, 0.1965, 0.2717], ["H", "1a", 0.098, 0.7688, 0.3135], ["H", "1a", 0.1963, 0.4359, 0.2196], ["H", "1a", 0.2124, 0.7271, 0.0308], ["H", "1a", 0.216, 0.0491, 0.7075], ["H", "1a", 0.2178, 0.462, 0.7939], ["H", "1a", 0.2824, 0.2997, 0.5176], ["H", "1a", 0.2879, 0.2068, 0.9522], ["H", "1a", 0.2896, 0.9767, 0.2244], ["H", "1a", 0.303, 0.7289, 0.5668], ["H", "1a", 0.4159, 0.6869, 0.2785], ["H", "1a", 0.4747, 0.7769, 0.803], ["H", "1a", 0.5237, 0.2194, 0.1962], ["H", "1a", 0.5886, 0.3134, 0.7201], ["H", "1a", 0.6963, 0.2832, 0.4233], ["H", "1a", 0.7091, 0.021, 0.7825], ["H", "1a", 0.7216, 0.7069, 0.4594], ["H", "1a", 0.726, 0.7974, 0.0222], ["H", "1a", 0.7762, 0.9521, 0.2918], ["H", "1a", 0.7836, 0.5463, 0.2072], ["H", "1a", 0.7914, 0.2798, 0.9815], ["H", "1a", 0.8034, 0.5682, 0.7798], ["H", "1a", 0.9015, 0.2142, 0.6851], ["H", "1a", 0.9726, 0.8023, 0.7243]]}}, "notes_on_the_results": {"notes": ["Relaxed FeGe(OH)₆: space group P-1, 56 atoms in the primitive cell, 7.51 Å³ per atom, 3.64 g/cm³", "The crystal began in space group P1 with 56 atoms in the primitive cell, and ended within 0.03 Å of this higher symmetry.", "Neighbours: Fe1, Fe2, Fe3 and Fe4 have 6 O at 2.10 to 2.17 Å [FeO₆ octahedron, angles 84 to 96°]. Ge1, Ge2, Ge3 and Ge4 have 6 O at 1.91 to 1.94 Å [GeO₆ octahedron]. O1, O2, O3, O4, O5, O6, O7, O8, O9, O10, O11 and O12 have 1 H at 1.00 to 1.01 Å, 1 Ge at 1.91 to 1.94 Å and 1 Fe at 2.10 to 2.17 Å (Ge–O–Fe 133 to 138°). H1, H3, H5, H6, H7, H8, H10 and H12 have 1 O at 1.00 to 1.01 Å, and face 1 O at 1.63 to 1.74 Å (O–H···O 171 to 176°). H2, H4, H9 and H11 have 1 O at 1.00 Å, and face 1 O at 1.77 to 1.92 Å (O–H···O 172 to 176°). The shortest Fe–Ge distance is 3.71 Å.", "This relaxation began from a learned potential's guess, far from the starting structure, from which the calculation couldn't be completed.", "Formation energy: −1.215 eV per atom, from ferromagnetic bcc Fe (space group Im-3m), Ge (space group Fd-3m), O₂ molecules and H₂ molecules.", "Magnetism: undecided, since a doubled cell would be over our limit of 80 atoms, and so no order that alternates from cell to cell was tried. The results here are for the lowest order that was found without doubling the cell, which is ferromagnetic, with a net moment of 4.00 μB per formula unit (μ₀M = 0.443 T). The moments within atomic spheres, whose radii are about 0.4 of each atom's shortest bond and so grow with it, are Fe4 3.41, Fe1 3.34, Fe2 3.38, Fe3 3.39 μB.", "This is the lowest state found from nine collinear starts. On the structure relaxed from parallel spins, rougher runs with fewer k-points give the states these energies in meV per Fe, by the share of pairs that are opposed: parallel, 0; none of Fe3–Fe4 at 5.27 Å, all of Fe1–Fe2 at 5.27 Å and all of Fe2–Fe4 at 5.28 Å, +3.4; none of Fe3–Fe4 at 5.27 Å, all of Fe1–Fe2 at 5.27 Å and none of Fe2–Fe4 at 5.28 Å, +3.5; all of Fe3–Fe4 at 5.27 Å, none of Fe1–Fe2 at 5.27 Å and all of Fe2–Fe4 at 5.28 Å, +5.0. With each relaxed and with the full k-points, the best other state lies 3.3 meV per Fe higher. The list leaves out further states, from +5.5 up.", "Band gap (vdW-DF3-opt2): 0.11 eV, direct, at Γ. Both edges belong to the minority spin."]}, "run_times": {"this_calculation": ["The learned potential PET-OMat, first guess at the structure, which DFT may not use (56 atoms): 25 s on 4 vCPUs (AMD EPYC).", "VASP, vdW-DF3-opt2 single point, 12 runs (56 atoms): from 2.1 min (3×3×3 k-mesh, light settings) to 1.8 h (3×3×3 k-mesh, spin-polarised, light settings) on 32 vCPUs (AMD EPYC), summing to 11 h.", "The learned potential PET-OMat, finite-difference Hessian to precondition DFT's relaxation, 8 runs (56 atoms): 37 to 65 s each on 4 vCPUs (AMD EPYC), summing to 7.5 min.", "VASP, vdW-DF3-opt2 relaxation, 6 runs (56 atoms): from 62 min (24 k-points, 10 steps) to 9.8 h (48 k-points, spin-polarised, 7 steps) on 32 vCPUs (AMD EPYC), summing to 38 h.", "VASP, vdW-DF3-opt2 relaxation, unfinished, 2 runs (56 atoms, spin-polarised): 5.0 h (48 k-points) and 10 h (16 k-points) on 32 vCPUs (AMD EPYC).", "VASP, vdW-DF3-opt2 single point with band energies (56 atoms, 48 k-points, bands at 196 k-points, spin-polarised): 2.3 h on 32 vCPUs (AMD EPYC).", "Together these used 2131 vCPU-hours."]}}